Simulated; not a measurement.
{"formula": "Fe3Ge", "space_group": "Pm-3n", "property": "relaxed structure and formation energy", "method": {"name": "r²SCAN", "program": "dft", "known_error": "On magnetic metals in our tests, it missed measured formation enthalpies by 0.08 eV per atom and volumes by 2% on average. Its competing phases and elements may have used any of our builds. Put on one zero, their energies agreed within 0.13 meV per atom in nine of ten, but about one magnetic run in fifty ended in another state."}, "notes": ["A learned potential took the relaxation's first steps, and DFT finished it. No distortion of lower symmetry was looked for, except any that an order of spins or orbitals brings, so the crystal may be unstable against one.", "The hull is built from a list of measured and predicted phases of these elements, in the same method. Most of those were relaxed by a learned potential and then loosely by DFT, which in a few left the potential's cell as it was.", "In our tests the cohesive energies of 22 transition metals missed by 0.4 eV per atom on average, and a compound carries its elements' errors in proportion.", "The states at the Fermi level are averaged over about 0.1 eV.", "The formation energy is relative to ferromagnetic bcc Fe and diamond Ge.", "r²SCAN puts the magnetic metals Cr, Fe and Co too low in energy beside many of their compounds, so one that has been made can seem unstable, most of all where that element is among its competing phases. In our tests, the formation energies of CoSb, Co₂P, Zr₂Co, HfCo₂, FeGe, FeSi and Cr₃Si lay about 0.1 to 0.2 eV per atom above measured ones, but those of Pt's alloys with Cr or Fe (CrPt₃, FePt, FePt₃ and Fe₃Pt) lay about as far below.", "r²SCAN can give a metal moments that are too large, or that the real one lacks, and can choose the wrong order."], "structure": {"cell": {"a": 4.629}, "sites": [["Fe", "6c", 0.25, 0, 0.5], ["Ge", "2a", 0, 0, 0]], "relaxed_in": "r²SCAN", "before_relaxation": {"source": "a calculated one from the Alexandria database", "space_group": "Pm-3n", "cell": {"a": 4.609}, "sites": [["Fe", "6c", 0.25, 0, 0.5], ["Ge", "2a", 0, 0, 0]]}}, "values": {"formation_energy_eV_per_atom": -0.07, "energy_above_hull_meV_per_atom": 6, "cohesive_energy_eV_per_atom": 4.54, "band_gap_eV": 0.0, "states_at_fermi_level_per_eV_per_atom": 0.33, "unenhanced_sommerfeld_coefficient_mJ_per_K2_per_mol_of_atoms": 0.77, "density_g_per_cm3": 8.04, "volume_Å3_per_atom": 12.4, "magnetic_order": "ferromagnetic", "kind_of_order_is_decided_in_this_method": true, "net_moment_μB_per_formula_unit": 8.0, "dimensions_of_bonding": 3, "is_polar": false, "nearest_neighbours_Å": {"Fe–Fe": 2.31, "Fe–Ge": 2.59}, "neighbours": {"Fe": "10 Fe (2 at 2.31 and 8 at 2.83 Å) and 4 Ge at 2.59 Å", "Ge": "12 Fe at 2.59 Å [icosahedron]"}, "lowest_mixture_of_other_formulas": [{"formula": "Fe4Ge", "space_group": "P-1", "share_of_atoms": 0.938, "formation_energy_eV_per_atom": -0.062, "structure_is_by_analogy": true}, {"formula": "Ge", "share_of_atoms": 0.062}], "energy_above_that_mixture_meV_per_atom": -11}, "measured": ["Measured on Fe3Ge (P63/mmc): net moment 1.5 μB/atom (by magnetisation measurements).", "Measured on Fe3Ge (hexagonal D0_19 (ε), P63/mmc): saturation moment per atom 1.65 μB (0 K).", "Measured on Fe3Ge (ε (hexagonal), P63/mmc): saturation moment per atom 1.65 μB.", "Measured on Fe3Ge (P63/mmc): volume 12.21 Å³/atom (diffraction)."], "notes_on_the_results": {"notes": ["The crystal lies 6 meV per atom above another structure of this formula, one from the Materials Project in space group Pm-3m. That structure has a formation energy of −0.075 eV per atom and 12.3 Å³ per atom, and is listed with 4 atoms in its primitive cell. On its own mesh of k-points, that structure's gap is zero in r²SCAN. The Materials Project or the COD lists a sample in that space group."]}, "run_times": {"relaxation_and_ground_state": ["The learned potential PET-OMat, first guess at the structure, which DFT may not use (8 atoms): 12 s on 4 vCPUs (AMD EPYC).", "r²SCAN single point, 9 runs: from 6 s (8 atoms, 500 k-points, light settings) to 31 s (16 atoms, 250 k-points, spin-polarised, light settings) on 4 vCPUs (AMD EPYC), summing to 2.2 min.", "r²SCAN single point, 4 runs (16 atoms, spin-polarised): from 7 s (250 k-points, light settings) to 21 s (480 k-points) on 16 vCPUs (AMD EPYC), summing to 45 s.", "r²SCAN relaxation, 3 runs (spin-polarised, 6 steps): from 11 s (8 atoms, 500 k-points) to 20 s (16 atoms, 180 k-points) on 16 vCPUs (AMD EPYC), summing to 48 s.", "r²SCAN single point with band energies, 2 runs (8 atoms, 864 k-points, bands at 85 k-points, spin-polarised): 20 to 25 s each on 4 vCPUs (AMD EPYC).", "Together these used 37 vCPU-minutes."]}}